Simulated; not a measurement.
{"formula": "Ca3NiMnO6", "space_group": "R-3c", "property": "magnetic ordering temperature, exchange couplings and magnons", "method": {"name": "r²SCAN+U (U = 2.4 eV on Ni and 1.7 eV on Mn) fit to collinear orders' energies, with a classical Monte Carlo", "program": "The DFT code and UppASD 6.0.2", "known_error": "On oxides and fluorides with a U it was mostly too low, and came within a quarter of the measured ordering temperature for 7 of 9 in our first test but only 1 of 11 in a second, where it gave 0.1 to 2 times the measured one, and it was far too high for a ferromagnetic iodide."}, "notes": ["These values belong to the calculated collinear order, which may well not be the real one, and another order would have others.", "The couplings are from the energies of collinear orders, with the relaxed crystal held. 12 runs were made, in cells of up to 44 atoms. The k-meshes have 24 to 54 points.", "The model leaves out anisotropy, which can hold a collinear order against a small gain.", "The Curie–Weiss temperature is much rougher than an ordering temperature, and can have the wrong sign where couplings compete.", "A coupling's neighbours are the number of such pairs that an atom of its first site has, on average.", "With a U the couplings and magnons may still be too strong. Classical spins order too low, which can hide that in the temperature.", "The remaining notes are on the crystal's structure and ground state.", "In our tests on oxides, the gap in r²SCAN with a U missed measured ones by 0.5 eV on average, and was about as often too wide as too narrow.", "r²SCAN+U can choose the wrong magnetic order, or give one to a crystal that really has none."], "caution": "Some of these results are doubtful; see the notes after them.", "structure": {"cell": {"a": 9.104, "c": 10.543}, "sites": [["Ca", "18e", 0.3619, 0, 0.25], ["Ni", "6a", 0, 0, 0.25], ["Mn", "6b", 0, 0, 0], ["O", "36f", 0.0302, 0.1799, 0.3916]], "relaxed_in": "r²SCAN+U (U = 2.4 eV on Ni and 1.7 eV on Mn)", "starting_structure": "a calculated one from the Materials Project"}, "values": {"curie_temperature_K": null, "mean_field_temperature_K": null, "curie_weiss_temperature_K": -64, "model_keeps_the_order": false, "magnon_bandwidth_meV": null, "mean_spins_with_what_they_induce_μB": {"Ni": 2.0, "Mn": 3.0}, "chief_couplings": [{"pair": "Ni–Mn", "distance_Å": 2.64, "neighbours": 2, "spins": "opposed", "J_meV": -7.72}, {"pair": "Ni–Ni", "distance_Å": 5.27, "neighbours": 2, "spins": "parallel", "J_meV": 0.28}, {"pair": "Ni–Ni", "distance_Å": 6.32, "neighbours": 6, "spins": "parallel", "J_meV": -0.07}, {"pair": "Mn–Mn", "distance_Å": 5.27, "neighbours": 2, "spins": "parallel", "J_meV": -0.79}, {"pair": "Mn–Mn", "distance_Å": 5.54, "neighbours": 6, "spins": "parallel", "J_meV": -0.3}]}, "measured": ["The measured magnetic order is antiferromagnetic, down to 2 K, by heat capacity and susceptibility, on a polycrystal (Rayaprol et al., arXiv:cond-mat/0405639, 2004).", "The measured Néel temperature is 17 K, by heat capacity and susceptibility, on a polycrystal (Rayaprol et al., arXiv:cond-mat/0405639, 2004).", "A real order can be non-collinear, or repeat over a longer distance than any of the few arrangements that are calculated."], "ground_state": {"method": "r²SCAN+U", "program": "dft", "energy_above_hull_meV_per_atom": 2, "magnetic_order": "ferrimagnetic", "kind_of_order_is_decided_in_this_method": false}, "notes_on_the_results": {"notes": ["They are fitted to E = −Σ J e·e over pairs of unit vectors, so a positive J favours parallel spins. There are 7 couplings, out to 6.3 Å, which take in those of longer bonds. Of the couplings, 2 are too small to tell from none, and taken as none. The fit misses the energies by 0.06 meV per spin, where those energies span 16 meV per spin. One of the orders lies 0.68 meV per spin below the calculated order.", "All of one atom's couplings add up to: Ni +15.6, Mn +12.0 meV. In such a sum each counts as positive where it favours this order. In the model, parallel spins lie 15 meV per spin above this order, with the structure held.", "Cooled in UppASD, the model ends in a spiral or canted state, 0.83 meV per spin below this order. That gain is 10.7% of the cooled state's energy. In that state the Mn–Mn pairs at 5.54 Å that are parallel in this order have a mean cosine of −0.50, and the Ni–Ni pairs at 6.32 Å that are parallel in this order have a mean cosine of −0.50.", "In a classical Monte Carlo (UppASD) the cooled state orders at 13 K, against 60 K in mean field. Since that state isn't the collinear order that was calculated, neither of its temperatures is given as a value. In a ferrimagnet the Curie–Weiss temperature describes only the susceptibility far above the transition, and says little about the transition itself.", "With the same couplings, quantum spins that all had one S would have mean-field and Curie–Weiss temperatures (S + 1)/S times as large as these classical ones. But the model's moments differ in size, and if the real spins do too, no such factor holds.", "The remaining notes are on the crystal's structure and ground state.", "The magnetic order is undecided, since the lowest states are too close to rank with confidence.", "The gap depends on the order: in r²SCAN+U and on the same k-points, another state, with opposed spins and no net moment, has a gap that is 0.09 eV wider."]}, "run_times": {"this_property": ["r²SCAN+U single point, 5 runs (22 atoms, 54 k-points, spin-polarised): 22 to 52 s each on 4 vCPUs (AMD EPYC), summing to 2.8 min.", "r²SCAN+U single point, 7 runs (44 atoms, 24 k-points, spin-polarised): 29 to 74 s each on 16 vCPUs, summing to 5.7 min.", "UppASD, classical Heisenberg Monte Carlo temperature scan with the model's ground state (4 spins and 20 couplings per cell, supercells of some thousands of spins): 21 s on 16 vCPUs (Intel Xeon).", "Together these used 1.8 vCPU-hours."]}}